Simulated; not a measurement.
{"formula": "YAgTe2", "space_group": "P-42_1m", "property": "large polarons", "method": {"name": "r²SCAN+rVV10, by Fröhlich's model and Feynman's solution of it, from the band masses, the Born charges and the vibrations at Γ, with the response to a field in r²SCAN", "program": "dft", "known_error": "In our tests on six simple semiconductors and halides, the electrons' coupling lay within 20% of the value that follows from measurements in five (listed by Devreese, arXiv:cond-mat/0004497) and was half of it in CuCl (whose measured phonon we took from memory), and holes, edges of d or f bands and compounds of Pb, Bi or Po weren't tested."}, "notes": ["Spin–orbit coupling is left out. Where the edge is made of the p, d or f levels of Te, it can change a mass severalfold, and the other values change with the mass.", "Masses are in electron masses, at the polar phonons' energy from each band edge, and α is the Fröhlich coupling. The model leaves out short-range forces, which can trap a carrier whatever its α.", "Here k is in the reciprocal vectors of the cell that is given.", "The remaining notes are on the crystal's structure and ground state.", "r²SCAN+rVV10 puts Cu's and Ag's filled d levels too high, so such a compound's gap is typically 0.6 to 1.1 eV too narrow, and can close."], "caution": "Some of these results are doubtful; see the notes after them.", "structure": {"cell": {"a": 7.114, "c": 4.633}, "sites": [["Ag", "2a", 0, 0, 0], ["Y", "2c", 0, 0.5, 0.2001], ["Te", "4e", 0.2026, 0.7026, 0.7129]], "relaxed_in": "r²SCAN+rVV10", "starting_structure": "a calculated one from the Materials Project"}, "values": {"electron_frohlich_coupling": 0.729, "electron_polaron_binding_meV": 16, "electron_polaron_mass_m_e": 0.45, "hole_frohlich_coupling": 0.743, "hole_polaron_binding_meV": 16, "hole_polaron_mass_m_e": 0.48, "mean_longitudinal_polar_phonon_meV": 21}, "ground_state": {"method": "r²SCAN+rVV10", "program": "dft", "energy_above_hull_meV_per_atom": 2, "magnetic_order": "none"}, "notes_on_the_results": {"notes": ["ε∞ is 9.74 and ε₀ is 17.2, and 1/ε∞ − 1/ε₀, as a mean over directions, is 0.0447. The longitudinal polar modes that screen most lie between 15 and 24 meV.", "Electrons, at a point near k = (0, 0, 0.04): the conductivity mass is 0.39, and α uses ⟨√m⟩² = 0.41. Summed over the polar modes, α is 0.73, and with a mean phonon of 21 meV the length √(ħ/2mω) is 21.0 Å. The polaron is bound by 15.6 meV, and its mass is 0.45.", "Holes, at Γ: the conductivity mass is 0.42, and α uses ⟨√m⟩² = 0.42. Summed over the polar modes, α is 0.74, and with a mean phonon of 21 meV the length √(ħ/2mω) is 20.6 Å. The polaron is bound by 15.9 meV, and its mass is 0.48.", "With so narrow a calculated gap, ε∞ and a light band's mass can be far off, and the polarons' values with them.", "The remaining notes are on the crystal's structure and ground state.", "Only estimates put some other structures of this formula higher, so one may still be lower. They rest on stored DFT results in the DFT code's r²SCAN, shifted by a fit to the scale of the DFT code's r²SCAN+rVV10. Only the shift depends on structures that a learned potential relaxed."]}, "run_times": {"this_property": ["r²SCAN+rVV10 finite-difference Γ-point phonons with their ground state (8 atoms, 90 k-points): 28 s on 16 vCPUs (AMD EPYC).", "r²SCAN DFPT permittivity and Born charges with their ground state (8 atoms, 90 k-points, further k-points of its own for the field's response): 39 s on 16 vCPUs (AMD EPYC).", "r²SCAN+rVV10 single point with band energies, 3 runs (8 atoms, 48 k-points): from 8 s (bands at 1 k-point) to 21 s (bands at 49 k-points) on 4 vCPUs (AMD EPYC), summing to 50 s.", "Together these used 21 vCPU-minutes."]}}